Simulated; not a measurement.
{"film": "Ir", "face": "Ir(111)", "precursor": "Ir(Me-amd)(CO)2", "co_reactants": ["H2O"], "abbreviations": {"HMe-amd": "N,N'-dimethylacetamidine, C4H10N2", "Me-amd": "N,N'-dimethylacetamidinate, C4H9N2"}, "about": "A calculated cycle of thermal atomic layer deposition (ALD), in growth on one face of the film itself, so it says nothing of nucleation on another material. Its values are calculated, and use a measurement only where they say so. The precursor and the process may never have been tried, and volatility wasn't calculated. * marks an adsorbed species, (g) a gas and (s) a solid. Formulas show which atoms are joined, and no multiple bonds.", "caveat": "In rev-vdW-DF2's tests of this slab with Cl, CO and an adatom, a finer k-mesh than the energies' moved an energy of adsorption by up to 0.02 eV (1.0%), a wider cell (where the site was the same) by 0.05 eV (2.3%), and more held layers by 0.06 eV (2.9%), where the percentages are of those energies' mean size.", "series": ["Thermal ALD on Ir(111) with H2O, in which the metal's precursor changes", "Thermal ALD on Ir(111) from Ir(Me-amd)(CO)2, in which the co-reactant changes", "Thermal ALD from Ir(Me-amd)(CO)2 and H2O, in which the film or its face changes"], "conditions": "Ir(Me-amd)(CO)2 at 10 Pa for 2 s, then H2O at 100 Pa for 10 s, each followed by 5 s in vacuum.", "method": {"slab": "The slab was cut from the crystal at rev-vdW-DF2's lattice (a = 3.859 Å), and is 11.1 Å thick, with its lowest 67% of atoms held.", "dft": "Plane-wave PAW DFT in our DFT code. Each adsorbed fragment and each step was calculated alone on a slab about 11 to 14 Å wide. Learned potentials proposed poses and paths, and rev-vdW-DF2 gave the structures and the adsorbates' harmonic vibrations. r²SCAN+rVV10, optB88-vdW and RPBE are single points on those. optB88-vdW is close kin to rev-vdW-DF2, so their agreement shows little. RPBE has no dispersion, and can leave a molecule unbound on those structures, which acts as a false barrier to its landing, so its kinetics means little for bulky precursors.", "network": "The steps were listed by rule: the loss of each ligand, the scissions of small fragments, chosen transfers of H and of ligands, and the ways to volatile products. A step outside that list may be faster. A metal complex or silane that any of our cycles doses is taken only in the pose in which it lands, even where a step makes it on the face. Some have a form that is lower by 0.2 to about 2 eV, so such a step can be far too slow. A larger ligand breaks down only by the one or two routes that a rough search with the learned potential PET-MAD found easiest, and takes H in one order. That choice matters: for one Ru precursor, adding other cycles' carbon fragments cut the growth 7 to 600 times, and the precursor's own deposition thousands of times.", "rates": "Harmonic transition-state theory, on the adsorbates' own modes less a saddle's lowest, with those under 50 cm⁻¹ raised to that, and ideal gases with their full entropy. There's no tunnelling, and equivalent paths count once. Diffusion and a molecule's landing in its adsorbed state are assumed to have no barrier. An atom joins or leaves a solid, with no barrier, as a bare adatom. On a flat face a lone one usually lies well above the solid, so the last ligand may leave more easily at a real step or island. A metal atom can also do so with one of the face's O, as at a kink, and in a further run with one halogen. Either can give etching, which may or may not be real. Where DFT's layers of a compound film's own elements, or of Al or Zn, gather into islands, atoms also pass straight between those and the solids, which can speed etching as well as growth, though a step's values are a lone adatom's. Other atoms first have to leave theirs.", "simulation": "Our own mean-field rate equations, with 15 sites a nm² and nothing fitted to measurements, ran from the clean face for up to 100 cycles. Residues can go on building up for thousands, so even a growth that isn't marked as still changing may later fall, or stop. By-products never return, one with a metal, Si or B but no C or H leaves no faster than its vapour pressure in that functional allows (where it isn't also a reactant, and the calculated solids and 100 Pa of O2 can make it up; RPBE's is often many powers of ten above the others', and can give false etching), and the face keeps its structure. In a cycle, residues stay on top and block the face, and a solid that their chemical potentials favour is only noted. The precursor was also run by itself, on the steps that all its cycles on this face share, and once more with its metal's carbides, nitrides, oxides and phosphides free to grow and one atomic layer of the film within reach. Any carbon of its own can also become graphite, with no barrier, in a third such run, and in no other. In those three its own O, and its N except on a nitride, are crowded as its other fragments are. No other solid has a surface of its own, so the model can miss the growth of an oxide that ends a real window. The cycles ended sooner only where they repeated exactly, or were very slow to integrate. Any others are marked as still changing if their deposit varied by over 5% plus 0.005 atoms a nm² in the last 30, unless they swing. A swing's mean can depend on the time steps. Bare foreign adatoms that are under 1e-20 a site name no solid, unless the face also holds islands of them, or bare carbon chains.", "crowding": "A fragment's binding weakens as in DFT's layers of it, or of one with the same two or more atoms other than H, and steeply beyond the densest, which a small cell can make too sharp for a large ligand. Any other, and NH3, is raised by the layer's spreading pressure times its van der Waals footprint, and if it's volatile by at most its binding. Any attraction in DFT's layers is left out, unless single atoms gather into islands. A gas with a calculated vapour pressure counts as volatile above 1e-4 Pa, a sharp switch that can itself start or stop the growth. Only this cycle's own layers lend their curves, so another cycle on this face may crowd the same fragment differently. A molecule that may lie on top of the layer takes almost no room, so one that evaporates slowly can pile up past a layer. A metal complex's saddle is raised as its reactants are, and any other by the mean of its two sides. There are no hydrogen bonds between unlike species, so NH3 and H2O are hindered too much. In 5678 of our rev-vdW-DF2 calculations of a fragment or a saddle in a layer of another, made after this rule was chosen, the mean rise was 0.52 eV, and 0.80 eV by this rule, whose mean error was 0.50 eV (77% of the rises' mean size). 40% of those layers were of O, CO, Cl or F, and 75% on pure metals. A full layer can jam, since a step's products need their whole size in it, which can give a false lack of growth. Growth can be very sensitive to those sizes: making one residue 7% smaller cut one cycle's a hundredfold, and giving fragments that differ only in H their own sizes, in place of one, moved some onsets by over 200 K, in several functionals alike. The model also assumes that H crowds only H, that bare metal atoms crowd only each other, that a co-reactant's own O, N, halogen, Si, B, Al or Zn species crowd only each other (but for O beside a halide or oxide precursor), and that all the rest crowd each other. In DFT's layers those groups do crowd each other. The assumption stands in for a real layer's defects and for reactions on top of it, so the groups' amounts can add up to more than a real face holds. One further run has a single group. Where a layer was calculated in two cells, and its lone fragment binds more strongly in the wider one than in the narrower, that gain is left out, as is any smaller repulsion."}, "checks_against_measurements": ["This model missed our pass mark against published processes (70% of each outcome right, and temperatures within 50 K, better than guessing their median and 75% in order). So did an earlier version, whose cases guided its changes. It ran at its own doses, on flat faces, and is fitted to no case, but wasn't built blind to any. Growth counted, self-limited or not, at any temperature that the paper tried, unless one foreign solid stayed favoured. The figures are rev-vdW-DF2's. Its new cases are too few for a pass. Of 6 processes that grew the metal, it grew it in 3, but all of those are just old cases with one more dose. In 6 that grew an oxide or a nitride, it grew no metal, but nothing else either. For 7 precursors, its temperatures of decomposition were a mean 219 K from the published ones (42% of the absolute temperature; +162 K with its sign), or 120 K (23%; +40 K) if their carbon can become graphite, against 85 K for guessing their median. Many of the published ones are only upper bounds, and one is disputed. On the old cases, which are no test of the changes, it grew the metal in 19 of the 24 that did (RPBE in 4, and rev-vdW-DF2 in 2 if every adsorbate crowds every other), and wrongly in 3 of the 11 that didn't. It was off by 78 K (16%; +58 K) in 18 lowest reported temperatures of growth, against 47 K for guessing, and by 267 K (50%; +255 K) in 8 of decomposition, or 126 K (24%; +37 K) with graphite, against 86 K. Temperatures outside 50 to 650 °C count as those ends, and without graphite 9 of the 15 precursors didn't decompose below 650 °C. Most of the processes that grew the metal burn the ligands of Ru, Rh or Ir, and none confirms the model's growth from a chloride, or of a silicide or an aluminide.", "Against the tabulated enthalpies of 26 whole reactions of 12 precursors (halides, carbonyls and RuO₄), for each molecule of precursor, the mean absolute error was 1.57 eV (47% of the mean size) in rev-vdW-DF2, 1.59 (47%) in r²SCAN+rVV10, 1.94 (57%) in optB88-vdW and 1.76 (52%) in RPBE. Every one was too far uphill in every method, so the methods' spread doesn't show this error. VASP repeated three of them in all but RPBE, and was a further 0.05 to 0.36 eV uphill (2% to 13% of the error). In rev-vdW-DF2, 93 differences between them of over 0.3 eV (5.1 on average) were 15% off, and 95% had the right sign. So rev-vdW-DF2 missed our pass mark (0.5 eV and 15%). For 3 that burn two precursors' ligands, the mean absolute error was 5.53 eV (8.9% of the mean size) in rev-vdW-DF2, 4.46 (7.1%) in r²SCAN+rVV10, 5.67 (9.1%) in optB88-vdW and 4.88 (7.8%) in RPBE. So rev-vdW-DF2 missed our pass mark (the same).", "Against 15 barriers of small molecules on Ru, Rh, Ir and NiAl, derived from measurements (three are those of functionals that match molecular beams, one of them RPBE), the mean absolute error was 0.41 eV (46% of the mean size) in rev-vdW-DF2, 0.50 (55%) in r²SCAN+rVV10, 0.35 (39%) in optB88-vdW and 0.16 (18%) in RPBE. On average rev-vdW-DF2 put the 7 from the gas 0.56 eV (77%) too low, the 5 splittings on the surface 0.29 eV (31%) too low and the 3 recombinations 0.28 eV (22%) too high. In rev-vdW-DF2, 29 differences between them of over 0.2 eV (0.87 on average) were 58% off, and 86% had the right sign. So rev-vdW-DF2 missed our pass mark (0.2 eV and 25%, with differences under 50% off and 85% right in sign). RPBE met it. Trends between faces are barely tested. No measured case had a halogen, a precursor or a large ligand, or was on Mo or a silicide.", "Against 9 binding energies of H, O and small molecules on Ru, Rh and Ir, derived from measurements, the mean absolute error was 0.33 eV (29% of the mean size) in rev-vdW-DF2, 0.49 (43%) in r²SCAN+rVV10, 0.33 (29%) in optB88-vdW and 0.29 (25%) in RPBE. In rev-vdW-DF2, all of them were too strong. RPBE's error is mostly that of NH₃ and two alkanes, which it binds too weakly or not at all. In rev-vdW-DF2, 7 differences between them of over 0.2 eV (0.61 on average) were 25% off, and 100% had the right sign. So rev-vdW-DF2 missed our pass mark (0.2 eV and 25%, with differences under 50% off and 85% right in sign). Trends between faces are barely tested. No measured case had a halogen, a precursor or a large ligand, or was on Mo or a compound."], "this_network": {"fragments": 83, "steps": {"with a saddle": 131, "with an estimated top": 1}, "layers": 17}, "how_steps_are_given": "Each functional's list is the reaction energy and the barrier (electronic, in eV), and log10 of the rate constant per second at 200, 300 and 400 °C. All are for the bare face, and count from reactants that lie apart, so crowding changes them. A rate is the constant times each reactant's coverage, and a landing's is for one site at its dose's pressure. The bonds and the prefactor are rev-vdW-DF2's, and the prefactor goes with the electronic barrier at 300 °C. The lists of fastest steps rank only scissions, chosen transfers and desorption, and not additions or most other reverse steps, which may be faster.", "cycle": {"simulation": "rev-vdW-DF2's at 275 °C", "outcome": "self-limited growth", "its last cycle's balance for each Ir atom, to two figures, without traces but with side reactions, which an endless supply of gas can make huge": "Ir(Me-amd)(CO)2(g) + 1.4 H2O(g) → Ir(s) + 0.51 CH3NC(CH3)NCH2(g) + 0.48 CH3CN(g) + 0.93 CO2(g) + 0.49 HCN(g) + 1.6 CO(g) + 2.9 H2(g)", "doubt": "For its gases to leave at 275 °C, the model's crowding has to weaken their binding: CH3NC(CH3)NCH2's by at least 1.0 eV. On a real face they may stay, or react in another way.", "route": "One closed route along that cycle's net flows, for one unit of Ir. Others run beside it, so its net reaction needn't be the balance. On balance this route takes up no H2O.", "net": {"reaction": "Ir(Me-amd)(CO)2(g) → Ir(s) + CH3NC(CH3)NCH2(g) + 2 CO(g) + 1/2 H2(g)", "electronic energy, and free energy at 200, 300 and 400 °C with each gas at 1 bar, in eV": {"rev-vdW-DF2": [2.55, 0.64, 0.3, -0.04], "r²SCAN+rVV10": [2.72, 0.8, 0.46, 0.12], "optB88-vdW": [2.55, 0.63, 0.29, -0.05], "RPBE": [2.53, 0.61, 0.27, -0.07]}, "agreement": "The functionals agree on the sign at 300 °C, where they differ by up to 0.19 eV, or 58% of its mean size.", "by_other_methods": {"about": "Enthalpy at 298 K, partly from measurement. The gases and the solid's free atoms are in each method, in Gaussians, with rev-vdW-DF2's vibrations. The atoms condense by their elements' measured enthalpies of sublimation (CRC Handbook, 2000), and a compound forms from its elements in rev-vdW-DF2. It has no spin–orbit coupling, whose lowering of a heavy atom would put deposition further downhill. No rate or simulation uses it. Against the tabulated enthalpies of 12 reductions of gaseous halides and oxides by H₂, the mean absolute error was 0.46 eV (20% of the mean size) in ωB97M-V, 0.55 (23%) in ωB97M(2) and 0.35 (15%) in CCSD(T). So ωB97M-V missed our pass mark (0.5 eV and 15%). On the 26 reactions by which the slabs' methods were checked, the mean absolute error was 0.72 eV (21% of the mean size) in ωB97M-V, 0.85 (25%) in ωB97M(2) and 0.32 (9.4%) in CCSD(T). On the 3 that burn ligands, the mean absolute error was 1.68 eV (2.7% of the mean size) in ωB97M-V, 1.68 (2.7%) in ωB97M(2) and 0.32 (2.1%) in CCSD(T) (on the 1 that gave a value). No scored case had Rh or Ir.", "enthalpy_at_25_°C_eV": {"CCSD(T)": 2.01, "ωB97M-V": 1.7, "ωB97M(2)": 2.52}}}, "doses": [{"dose": "Ir(Me-amd)(CO)2", "sum": "Ir(Me-amd)(CO)2(g) → Ir(s) + CH3NC(CH3)NCH2(g) + 2 CO(g) + 1/2 H2(g)", "steps": [{"step": "Ir(Me-amd)(CO)2(g) → Ir(Me-amd)(CO)2*", "rev-vdW-DF2": [-3.39, 0.0, 3.6, 3.6, 3.6], "r²SCAN+rVV10": [-3.96, 0.0, 3.6, 3.6, 3.6], "optB88-vdW": [-3.36, 0.0, 3.6, 3.6, 3.6], "RPBE": [-1.46, 0.0, 3.6, 3.6, 3.6]}, {"step": "Ir(Me-amd)(CO)2* → Ir(CH3NC(CH3)NCH2)(CO)2* + H*", "rev-vdW-DF2": [-0.35, 0.47, 6.1, 6.7, 7.1], "r²SCAN+rVV10": [-0.49, 0.4, 6.9, 7.3, 7.6], "optB88-vdW": [-0.21, 0.52, 5.6, 6.3, 6.8], "RPBE": [0.4, 1.27, -2.5, -0.4, 1.1], "bonds_at_the_saddle": "C–H 1.64 Å", "log10_prefactor": 10.8}, {"step": "Ir(CH3NC(CH3)NCH2)(CO)2* → Ir(CO)2* + CH3NC(CH3)NCH2*", "rev-vdW-DF2": [-0.12, 0.28, 9.3, 9.9, 10.2], "r²SCAN+rVV10": [-0.11, 0.29, 9.2, 9.7, 10.1], "optB88-vdW": [-0.2, 0.27, 9.4, 10.0, 10.3], "RPBE": [-0.58, 0.25, 9.6, 10.1, 10.5], "bonds_at_the_saddle": "Ir–C 2.21 Å", "log10_prefactor": 12.3}, {"step": "CH3NC(CH3)NCH2* → CH3NC(CH3)NCH2(g)", "rev-vdW-DF2": [3.32, 3.32, -14.9, -9.0, -4.8], "r²SCAN+rVV10": [3.77, 3.77, -19.8, -13.0, -8.2], "optB88-vdW": [3.23, 3.23, -13.9, -8.1, -4.1], "RPBE": [1.62, 1.62, 3.2, 6.0, 8.0], "log10_prefactor": 20.2}, {"step": "Ir(CO)2* → Ir(CO)* + CO*", "rev-vdW-DF2": [-0.04, 0.29, 9.3, 9.8, 10.2], "r²SCAN+rVV10": [-0.11, 0.22, 10.0, 10.4, 10.7], "optB88-vdW": [-0.03, 0.3, 9.2, 9.7, 10.1], "RPBE": [0.04, 0.43, 7.8, 8.6, 9.2], "bonds_at_the_saddle": "Ir–C 2.98 Å", "log10_prefactor": 12.4}, {"step": "Ir(CO)* → Ir* + CO*", "rev-vdW-DF2": [0.11, 0.48, 7.4, 8.2, 8.8], "r²SCAN+rVV10": [0.08, 0.45, 7.6, 8.4, 9.0], "optB88-vdW": [0.12, 0.52, 6.9, 7.9, 8.5], "RPBE": [0.26, 0.73, 4.7, 6.0, 7.0], "bonds_at_the_saddle": "Ir–C 2.27 Å", "log10_prefactor": 12.4}, {"step": "CO* → CO(g)", "times": "2", "rev-vdW-DF2": [2.18, 2.18, -6.5, -2.7, 0.0], "r²SCAN+rVV10": [2.43, 2.43, -9.2, -4.8, -1.8], "optB88-vdW": [2.13, 2.13, -6.0, -2.3, 0.4], "RPBE": [1.8, 1.8, -2.5, 0.7, 2.9], "log10_prefactor": 16.5}, {"step": "2 H* → H2*", "times": "1/2", "rev-vdW-DF2": [0.96, 1.01, 4.0, 6.0, 7.3], "r²SCAN+rVV10": [1.18, 1.19, 2.2, 4.4, 6.0], "optB88-vdW": [0.88, 0.95, 4.7, 6.5, 7.8], "RPBE": [0.77, 0.93, 4.9, 6.7, 7.9], "bonds_at_the_saddle": "H–H 0.76 Å", "log10_prefactor": 14.9}, {"step": "H2* → H2(g)", "times": "1/2", "rev-vdW-DF2": [0.05, 0.05, 11.1, 11.0, 11.0], "r²SCAN+rVV10": [0.06, 0.06, 11.0, 10.9, 10.9], "optB88-vdW": [0.06, 0.06, 11.0, 10.9, 10.9], "RPBE": [-0.02, 0.0, 11.8, 11.6, 11.5], "log10_prefactor": 11.4}, {"step": "Ir* → Ir(s)", "reaction_energy_eV": {"rev-vdW-DF2": -1.83, "r²SCAN+rVV10": -1.93, "optB88-vdW": -1.73, "RPBE": -1.72}}]}]}, "competing_reactions": {"fastest_steps_of_each_reactant_and_ligand": {"Ir(Me-amd)(CO)2*": [{"step": "Ir(Me-amd)(CO)2* → Ir(Me-amd)(CO)* + CO*", "rev-vdW-DF2": [-0.36, 0.07, 8.9, 9.0, 9.0], "r²SCAN+rVV10": [-0.52, 0.0, 10.0, 9.9, 9.8], "optB88-vdW": [-0.37, 0.14, 8.1, 8.3, 8.4], "RPBE": [0.11, 0.82, 0.9, 2.3, 3.4], "bonds_at_the_saddle": "Ir–C 2.39 Å", "log10_prefactor": 9.5}, {"step": "Ir(Me-amd)(CO)2* → Ir(CO)2* + Me-amd*", "note": "Its top is the highest of several saddles.", "rev-vdW-DF2": [-0.12, 0.31, 7.0, 7.6, 8.0], "r²SCAN+rVV10": [-0.17, 0.24, 7.7, 8.2, 8.5], "optB88-vdW": [-0.16, 0.33, 6.8, 7.4, 7.9], "RPBE": [-0.07, 0.81, 1.7, 3.2, 4.3], "bonds_at_the_saddle": "Ir–N 2.21 Å", "log10_prefactor": 10.3}, {"step": "Ir(Me-amd)(CO)2* → Ir(CH3NC(CH3)NCH2)(CO)2* + H*", "values": "as above"}, {"step": "Ir(Me-amd)(CO)2* → Ir(Me-amd)(CO)2(g)", "rev-vdW-DF2": [3.39, 3.39, -16.7, -10.5, -6.2], "r²SCAN+rVV10": [3.96, 3.96, -22.7, -15.5, -10.4], "optB88-vdW": [3.36, 3.36, -16.3, -10.2, -6.0], "RPBE": [1.46, 1.46, 3.9, 6.5, 8.3], "log10_prefactor": 19.3}], "H2O*": [{"step": "H2O* → H2O(g)", "rev-vdW-DF2": [0.53, 0.53, 10.0, 10.8, 11.3], "r²SCAN+rVV10": [0.7, 0.7, 8.2, 9.3, 10.1], "optB88-vdW": [0.52, 0.52, 10.1, 10.9, 11.4], "RPBE": [0.08, 0.08, 13.0, 13.1, 13.1], "log10_prefactor": 15.5}, {"step": "H2O* + O* → 2 OH*", "rev-vdW-DF2": [0.49, 0.49, 6.8, 7.7, 8.4], "r²SCAN+rVV10": [0.47, 0.47, 7.0, 7.9, 8.5], "optB88-vdW": [0.48, 0.48, 6.8, 7.8, 8.4], "RPBE": [0.58, 0.58, 5.8, 6.9, 7.7], "bonds_at_the_saddle": "O–H 1.23 Å, H–O 1.20 Å", "log10_prefactor": 12.0}, {"step": "Me-amd* + H2O* → HMe-amd* + OH*", "rev-vdW-DF2": [0.37, 0.37, 6.2, 6.9, 7.4], "r²SCAN+rVV10": [0.34, 0.37, 6.5, 7.1, 7.6], "optB88-vdW": [0.44, 0.44, 5.5, 6.3, 6.9], "RPBE": [0.82, 0.82, 1.4, 2.9, 4.0], "bonds_at_the_saddle": "O–H 1.16 Å, N–H 1.39 Å", "log10_prefactor": 10.1}], "Me-amd*": [{"step": "Me-amd* → CH3NC(CH3)NCH2* + H*", "rev-vdW-DF2": [-0.35, 0.68, 7.0, 8.0, 8.8], "r²SCAN+rVV10": [-0.44, 0.63, 7.5, 8.5, 9.2], "optB88-vdW": [-0.25, 0.82, 5.5, 6.8, 7.7], "RPBE": [-0.11, 0.92, 4.4, 5.9, 7.0], "bonds_at_the_saddle": "C–H 1.41 Å", "log10_prefactor": 14.0}, {"step": "Me-amd* + H2O* → HMe-amd* + OH*", "values": "as above"}], "CO*": [{"step": "CO* → CO(g)", "values": "as above"}, {"step": "CO* → C* + O*", "rev-vdW-DF2": [1.25, 3.12, -20.5, -14.8, -10.8], "r²SCAN+rVV10": [1.18, 3.24, -21.8, -15.9, -11.8], "optB88-vdW": [1.36, 3.23, -21.7, -15.8, -11.7], "RPBE": [1.66, 3.49, -24.5, -18.1, -13.6], "bonds_at_the_saddle": "C–O 1.82 Å", "log10_prefactor": 12.6}]}, "the_precursor_alone": {"about": "One dose and purge of the precursor on the clean face at 400 °C, in rev-vdW-DF2's simulation.", "gases_given_off_less_taken_up_per_nm2": {"CO(g)": 350, "Ir(Me-amd)(CO)2(g)": -180, "H2(g)": 150, "CH3NC(CH3)NCH2(g)": 140, "HCN(g)": 39, "CH3CN(g)": 38, "C2H2(g)": 16}, "left_on_each_nm2": {"C*": 3.0, "CH*": 1.3, "C2*": 1.0, "CHC*": 0.31}, "one_of_its_routes": "Ir(Me-amd)(CO)2(g) → Ir(s) + CH3NC(CH3)NCH2(g) + 2 CO(g) + 1/2 H2(g)", "steps": [{"step": "Ir(Me-amd)(CO)2(g) → Ir(Me-amd)(CO)2*", "values": "as above"}, {"step": "Ir(Me-amd)(CO)2* → Ir(Me-amd)(CO)* + CO*", "values": "as above"}, {"step": "Ir(Me-amd)(CO)* → Ir(Me-amd)* + CO*", "rev-vdW-DF2": [0.04, 0.57, 8.9, 9.9, 10.7], "r²SCAN+rVV10": [0.1, 0.67, 7.8, 9.1, 10.0], "optB88-vdW": [0.02, 0.54, 9.3, 10.3, 11.0], "RPBE": [-0.7, 0.0, 13.0, 13.1, 13.1], "bonds_at_the_saddle": "Ir–C 2.47 Å", "log10_prefactor": 15.0}, {"step": "Ir(Me-amd)* → Ir* + Me-amd*", "rev-vdW-DF2": [0.26, 0.58, 4.8, 5.9, 6.6], "r²SCAN+rVV10": [0.22, 0.55, 5.0, 6.0, 6.8], "optB88-vdW": [0.27, 0.55, 5.0, 6.0, 6.8], "RPBE": [0.82, 1.25, -2.4, -0.1, 1.6], "bonds_at_the_saddle": "Ir–N 2.60 Å", "log10_prefactor": 10.9}, {"step": "Me-amd* → CH3NC(CH3)NCH2* + H*", "values": "as above"}, {"step": "CH3NC(CH3)NCH2* → CH3NC(CH3)NCH2(g)", "values": "as above"}, {"step": "CO* → CO(g)", "times": "2", "values": "as above"}, {"step": "2 H* → H2*", "times": "1/2", "values": "as above"}, {"step": "H2* → H2(g)", "times": "1/2", "values": "as above"}, {"step": "Ir* → Ir(s)", "values": "as above"}]}, "by_thermodynamics": {"about": "Each reactant's most favourable overall reaction by itself or with the film, whatever its rate, among the calculated solids and this network's gases, by rev-vdW-DF2's free energy at 300 °C.", "Ir(Me-amd)(CO)2": {"reaction": "Ir(Me-amd)(CO)2(g) → Ir(s) + 11/4 C(s) + CO2(g) + N2(g) + 9/4 CH4(g)", "electronic energy, and free energy at 200, 300 and 400 °C with each gas at 1 bar, in eV": {"rev-vdW-DF2": [-2.71, -4.66, -5.02, -5.37], "r²SCAN+rVV10": [-2.84, -4.79, -5.15, -5.5], "optB88-vdW": [-2.67, -4.62, -4.98, -5.33], "RPBE": [-2.54, -4.49, -4.85, -5.2]}, "agreement": "The functionals agree on the sign at 300 °C, where they differ by up to 0.30 eV, or 6% of its mean size."}, "H2O": "none"}, "decomposition_in_the_gas": {"method": "Single points in Gaussian bases in our DFT code, on PBE0-D3(BJ) structures, for the single steps that a search with the learned potential OrbMol-v2 found likeliest. Saddles have transition-state theory's rates, and bonds that break without one a ceiling, from rejoining at every collision. The rates are for 10 Pa of the vapour in 100 Pa of N2, and are forward ones alone, so less is lost where the products rejoin. Surfaces, chains and routes of several steps aren't counted, and can be far faster. Against 5 measured rates of silanes' and aluminium alkyls' eliminations at high pressure, the rates were off by a mean factor of 18.1 in ωB97M-V, 19.8 in PBE0-D3(BJ) and 86.0 in r²SCAN-D4. As free-energy barriers, in ωB97M-V, 8 differences between them of over 0.2 eV (0.68 on average) were 29% off, and 100% had the right sign. So ωB97M-V missed our pass mark (tenfold, with differences under 50% off and 85% right in sign). No transition metal's rate was checked, nor the slowing at low pressure. These rates aren't in the simulation.", "Ir(Me-amd)(CO)2": {"fastest_at_400_°C": "Ir(Me-amd)(CO)2 → Ir(Me-amd)(CO) + CO", "log10 of a ceiling on the calculated channels' forward rate per second at 200, 300 and 400 °C": {"ωB97M-V": [-10.6, -5.5, -1.9], "PBE0-D3(BJ)": [-13.8, -8.2, -4.2], "r²SCAN-D4": [-14.9, -9.1, -5.0], "ωB97M(2)": [-12.5, -7.1, -3.3], "CCSD(T)": [-11.4, -6.2, -2.5]}}, "H2O": {"fastest_at_400_°C": "H2O → OH + H", "log10 of a ceiling on the calculated channels' forward rate per second at 200, 300 and 400 °C": {"ωB97M-V": [-45.4, -36.0, -29.4], "PBE0-D3(BJ)": [-44.1, -35.0, -28.5], "r²SCAN-D4": [-44.1, -34.9, -28.5], "ωB97M(2)": [-45.7, -36.3, -29.6], "CCSD(T)": [-45.7, -36.3, -29.6]}}}}, "simulated_growth": {"about": "Simulated every 25 °C. Growth is the metal's atoms a nm² in the last cycle, and counts from 0.15. It's unlimited, as in chemical vapour deposition, if it's over 30 or if a dose of the precursor by itself still deposits over a quarter as much after 200 to 1,900 s of it, on the shared steps, which lack any traps or routes that this cycle's add. That deposit may then still be changing, by tenfold or more. What one reactant deposits otherwise is named at about that share, and etching is a net loss of the metal. Such rates assume an endless supply of gas. Self-limited growth needn't be saturated, since the cycle may clear the residues that stop a reactant by itself. A window is where growth is self-limited, the metal's share of the deposit is within 9 at.% of the film's, the precursor doesn't go on depositing with its residues, and no foreign solid is named. One is named only if it's favoured at the end of every dose (in unlimited growth, of the precursor's), among the elements and the incomplete set of compounds, nearly all binary, that were calculated. The face also has to hold over one atom a nm² of each of its foreign elements, even if only in whole ligands, so a solid may be favoured within a window too. Of several, the one that gains most for each of its atoms is named, though another may be more stable. Wherever growth passed those tests as self-limited, up to five cycles were also run with the precursor's dose 100 times as long, and likewise with that of any co-reactant with Al or Zn. The precursor's part of a deposit is its metal, and that co-reactant's is all the rest. Unless that part was then under 4.5 atoms a nm², or under 7.5 times the usual growth, whole runs followed with the dose 10 and 100 times as long, and one that swings gives its mean. A rise from one length to the next is steep if each usual dose's length adds over 0.15 atoms a nm², and over a quarter of the usual growth. Growth doesn't count as self-limited where that part passes 45 atoms a nm² (80 for the precursor on a metal, with a co-reactant of Si or B, or with one of Al or Zn where the precursor alone deposits under 0.15) with or after a steep rise, even if it then levels off. Where the hundredfold dose gave under 45, but over 13.5 and over 22.5 times the usual growth, a dose 1,000 times as long was run too, which counts only if its own rise is steep. All those runs start from the clean face, which a longer dose can poison sooner, so a rise can be missed. The amounts are given up to 400 °C, and not for the further runs. All four functionals put every checked deposition from a halide, a carbonyl or RuO4 too far uphill, by about half of its enthalpy's mean size, so a lack of growth, or etching, may be false even where they agree.", "doubt": "The precursor's carbon has no sink in the model's main runs, so any that stays shuts the face, and limits the growth by assumption. A lack of deposition by the precursor alone, or a window's upper end, is therefore no sign that it's stable. In the other limit, if its carbon can also become graphite with no barrier, which may be too easy, the precursor alone first goes on depositing at 175 °C in rev-vdW-DF2. Only bare C atoms and chains become graphite, so any other fragments can jam the face, and delay that by over 100 K. Growth counts as self-limited at 200 and 275 to 300 °C in rev-vdW-DF2; 225 to 325 °C in r²SCAN+rVV10; 200 °C in optB88-vdW; 275 to 525 °C in RPBE, though it's unlimited at a lower temperature. Only thresholds tell the two apart, so it may still rise in step with the dose. Whether rev-vdW-DF2 has a window rests on which adsorbates are assumed to crowd each other.", "rev-vdW-DF2": {"outcomes": {"50 to 150 °C": "no growth of Ir, with solid C favoured", "175 °C": "unlimited growth, with solid C favoured", "200 °C": "self-limited growth, with solid C favoured", "225 °C": "growth, with solid C favoured; the deposit rises steeply with a longer dose of Ir(Me-amd)(CO)2, to several layers", "250 °C": "growth; the deposit rises steeply with a longer dose of Ir(Me-amd)(CO)2, to several layers", "275 to 300 °C": "self-limited growth", "325 to 650 °C": "unlimited growth, with solid C favoured"}, "°C": [100, 150, 200, 250, 300, 350, 400], "Ir in a cycle": [0.015, 0.08, 0.68, 5.8, 21, 40, 180], "Ir from the precursor alone, with no sink for its carbon": [0.025, 0.022, 0.056, 0.21, 2.4, 26, 170], "Ir from the precursor alone, if its residues can form solids, and its carbon graphite, with no barrier": [0.025, 0.026, 0.55, 5.0, 35, 300, 1600], "atoms a nm² in a cycle with longer doses of Ir(Me-amd)(CO)2": {"200 °C": {"times as long": [1, 10, 100], "Ir": [0.68, 2.4, 12]}, "225 °C": {"times as long": [1, 10, 100], "Ir": [3.0, 10, 47]}, "250 °C": {"times as long": [1, 10, 100], "Ir": [5.8, 23, 54]}, "275 °C": {"times as long": [1, 10, 100], "Ir": [11, 35, 88]}, "300 °C": {"times as long": [1, 10, 100], "Ir": [21, 44, 220]}}, "C left in broken ligands by its first dose": [7.5, 12, 14, 8.9, 11, 11, 7.0], "at_150_°C_where_the_cycles_give_no_growth": {"left_on_each_nm2": {"O*": 4.3, "CHNC(CH3)NC*": 3.3, "CNH2*": 0.1, "CHCNCH*": 0.088}, "most_limiting_step": "Ir(Me-amd)(CO)2* → Ir(CH3NC(CH3)NCH2)(CO)2* + H*, in the dose and purge of Ir(Me-amd)(CO)2. Its barrier on the bare face is 0.47 eV. Made ten times faster both ways, it raises the growth a few cycles later from 0.08 to 0.26, the most of 13 tried that pile up no residue. Over the last 20 of 200 more cycles the mean growth is 0.25 with that haste, and 0.083 without."}}, "r²SCAN+rVV10": {"outcomes": {"50 °C": "no growth of Ir", "75 to 175 °C": "no growth of Ir, with solid C favoured", "200 °C": "unlimited growth, with solid C favoured", "225 to 250 °C": "self-limited growth, with solid C favoured", "275 to 325 °C": "self-limited growth", "350 to 650 °C": "unlimited growth, with solid C favoured"}, "°C": [100, 150, 200, 250, 300, 350, 400], "Ir in a cycle": [0, 0.019, 0.2, 3.3, 7.3, 13, 34], "Ir from the precursor alone, with no sink for its carbon": [0.0091, 0.0076, 0.072, 0.11, 0.45, 3.7, 28], "Ir from the precursor alone, if its residues can form solids, and its carbon graphite, with no barrier": [0.0091, 0.008, 0.12, 1.4, 6.5, 52, 450], "atoms a nm² in a cycle with longer doses of Ir(Me-amd)(CO)2": {"225 °C": {"times as long": [1, 10, 100], "Ir": [0.72, 2.1, 14]}, "250 °C": {"times as long": [1, 10, 100], "Ir": [3.3, 7.6, 31]}, "275 °C": {"times as long": [1, 10, 100], "Ir": [4.2, 15, 37]}, "325 °C": {"times as long": [1, 10, 100], "Ir": [11, 21, 110]}}, "C left in broken ligands by its first dose": [8.1, 9.5, 15, 13, 7.8, 12, 8.5], "at_175_°C_where_the_cycles_give_no_growth": {"left_on_each_nm2": {"O*": 6.2, "CHNC(CH3)NC*": 3.7}, "most_limiting_step": "Ir(Me-amd)(CO)2* → Ir(CH3NC(CH3)NCH2)(CO)2* + H*, in the dose and purge of Ir(Me-amd)(CO)2. Its barrier on the bare face is 0.40 eV. Made ten times faster both ways, it raises the growth a few cycles later from 0.067 to 0.2, the most of 18 tried that pile up no residue. Over the last 20 of 200 more cycles the mean growth is 0.21 with that haste, and 0.067 without."}}, "optB88-vdW": {"outcomes": {"50 to 150 °C": "no growth of Ir, with solid C favoured", "175 °C": "unlimited growth, with solid C favoured", "200 °C": "self-limited growth, with solid C favoured", "225 to 250 °C": "growth, with solid C favoured; the deposit rises steeply with a longer dose of Ir(Me-amd)(CO)2, to several layers", "275 °C": "growth; the deposit rises steeply with a longer dose of Ir(Me-amd)(CO)2, to several layers", "300 to 650 °C": "unlimited growth, with solid C favoured"}, "°C": [100, 150, 200, 250, 300, 350, 400], "Ir in a cycle": [0.04, 0.15, 1.2, 9.5, 60, 150, 400], "Ir from the precursor alone, with no sink for its carbon": [0.03, 0.064, 0.26, 1.4, 19, 120, 400], "Ir from the precursor alone, if its residues can form solids, and its carbon graphite, with no barrier": [0.03, 0.079, 0.9, 8.7, 76, 370, 1100], "atoms a nm² in a cycle with longer doses of Ir(Me-amd)(CO)2": {"200 °C": {"times as long": [1, 10, 100], "Ir": [1.2, 4.2, 21]}, "225 °C": {"times as long": [1, 10, 100], "Ir": [3.5, 20, 150]}, "250 °C": {"times as long": [1, 10, 100], "Ir": [9.5, 63, 290]}, "275 °C": {"times as long": [1, 10, 100], "Ir": [27, 150, 640]}}, "still_changing_in_the_last_cycle": "100 °C", "earlier_cycles_that_did_grow_where_the_last_doesn't,_if_ten_or_more": {"100 °C": 15, "125 °C": 14, "150 °C": 25}, "C left in broken ligands by its first dose": [7.2, 12, 13, 9.6, 10, 10, 5.7], "at_150_°C_where_the_cycles_give_no_growth": {"left_on_each_nm2": {"O*": 4.8, "CHNC(CH3)NC*": 3.3, "CNH*": 0.31}, "most_limiting_step": "Ir(Me-amd)(CO)2* → Ir(CH3NC(CH3)NCH2)(CO)2* + H*, in the dose and purge of Ir(Me-amd)(CO)2. Its barrier on the bare face is 0.52 eV. Made ten times faster both ways, it raises the growth a few cycles later from 0.15 to 0.55, the most of 14 tried that pile up no residue. Over the last 20 of 200 more cycles the mean growth is 0.46 with that haste, and 0.15 without."}}, "RPBE": {"outcomes": {"50 °C": "no growth of Ir", "75 to 175 °C": "no growth of Ir, with solid C favoured", "200 to 250 °C": "unlimited growth, with solid C favoured", "275 to 350 °C": "self-limited growth, with solid C favoured", "375 to 525 °C": "self-limited growth", "550 to 650 °C": "growth; the deposit rises steeply with a longer dose of Ir(Me-amd)(CO)2, to several layers"}, "°C": [100, 150, 200, 250, 300, 350, 400], "Ir in a cycle": [0.0081, 0.035, 0.22, 0.26, 0.36, 0.7, 0.72], "Ir from the precursor alone, with no sink for its carbon": [0, 0.019, 0.15, 0.12, 0.051, 0.049, 0.048], "Ir from the precursor alone, if its residues can form solids, and its carbon graphite, with no barrier": [0, 0.019, 0.22, 0.42, 1.0, 0.14, 0.14], "atoms a nm² in a cycle with longer doses of Ir(Me-amd)(CO)2": {"275 °C": {"times as long": [1, 10, 100], "Ir": [0.28, 1.1, 4.3]}, "300 °C": {"times as long": [1, 10, 100], "Ir": [0.36, 1.4, 5.7]}, "325 °C": {"times as long": [1, 10, 100], "Ir": [0.51, 1.7, 6.9]}, "350 °C": {"times as long": [1, 10, 100], "Ir": [0.7, 2.3, 8.4]}, "375 °C": {"times as long": [1, 10, 100], "Ir": [0.8, 3.0, 10]}, "400 °C": {"times as long": [1, 10, 100], "Ir": [0.72, 4.0, 13]}}, "still_changing_in_the_last_cycle": "200, 250 and 375 °C", "C left in broken ligands by its first dose": [0.17, 0.79, 1.4, 1.4, 1.7, 1.2, 0.97], "at_175_°C_where_the_cycles_give_no_growth": {"left_on_each_nm2": {"CO*": 2.8, "CNH*": 0.39, "CH*": 0.37, "C*": 0.058}, "most_limiting_step": "None was confirmed. Making CO* → CO(g) ten times faster both ways raises the growth a few cycles later from 0.15 to 0.44, the most of 9 tried that pile up no residue, but that gain fades. Over the last 20 of 200 more cycles the mean growth is 0.16 with that haste, and 0.14 without. No other step was followed so long."}}, "rev-vdW-DF2, if every adsorbate crowds every other": {"50 °C": "no growth of Ir", "75 to 100 °C": "no growth of Ir, with solid C favoured", "125 to 650 °C": "unlimited growth, with solid C favoured"}}, "one_simulated_cycle": {"about": "Cycle 15 of rev-vdW-DF2's simulation at 275 °C, on each nm². Only the largest amounts are given.", "doses": [{"dose": "Ir(Me-amd)(CO)2", "gases_given_off_less_taken_up": {"CO(g)": 18, "H2(g)": 15, "Ir(Me-amd)(CO)2(g)": -11, "CH3NC(CH3)NCH2(g)": 5.8, "CH3CN(g)": 5.5, "CO2(g)": 5.0, "HCN(g)": 3.9}, "left_after_its_purge": {"C*": 1.6, "CH*": 1.6, "CN*": 1.0, "CHCNCH*": 0.9, "CNH*": 0.12, "O*": 0.12}}, {"dose": "H2O", "gases_given_off_less_taken_up": {"H2(g)": 17, "H2O(g)": -16, "CO2(g)": 5.5, "HCN(g)": 1.6, "CO(g)": 0.022, "CH3CN(g)": 0.016}, "left_after_its_purge": {"O*": 5.5, "N*": 0.51}}]}, "simulated_window_up_to_400_°C": {"rev-vdW-DF2": "275 to 300 °C", "r²SCAN+rVV10": "275 to 325 °C", "optB88-vdW": "none", "RPBE": "375 to 400 °C", "agreement": "The functionals disagree on whether there is one.", "rev-vdW-DF2, if every adsorbate crowds every other": "none", "what the precursor's own deposition leaves of each window if its carbon can also become graphite with no barrier": {"rev-vdW-DF2": "none", "r²SCAN+rVV10": "none", "RPBE": "375 to 400 °C"}, "caveat": "Within rev-vdW-DF2's window, a long dose of the precursor by itself favours solid C. It might go on decomposing on that solid, which the model can't show, so a real window may end far lower.", "solids_within_a_cycle": "At 275 °C rev-vdW-DF2 favours solid C after Ir(Me-amd)(CO)2, by 0.92 eV an atom. The model keeps such atoms on top, for another dose to remove, so a real film may be less pure, or that solid.", "self-limited growth, without the window's other conditions": {"rev-vdW-DF2": "200 and 275 to 300 °C", "r²SCAN+rVV10": "225 to 325 °C", "optB88-vdW": "200 °C", "RPBE": "275 to 400 °C"}}}